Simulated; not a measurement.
{"formula": "Y6WO12", "space_group": "R-3", "property": "band gap", "method": {"name": "HSE06, without phonons or spin–orbit coupling, but for the values that name the coupling", "program": "dft", "known_error": "In our tests on 35 oxides of early transition metals to which it gave over 4 eV, HSE06's gap was always wider than the measured one, mostly an edge of absorption, by 1.0 eV on average."}, "notes": ["HSE06's band edges were sought on its k-mesh, at points where the ground state's bands lie at or near their edges, and where its own levels pointed to a narrower gap. So a place that symmetry doesn't fix is usually taken from those bands, and is only rough.", "The change that spin–orbit coupling makes to the gap is from HSE06 made self-consistent with it.", "Coordinates of k are in the reciprocal axes of the conventional cell."], "values": {"band_gap_eV": 4.56, "gap_type": "indirect", "valence_top_at": "near k = (0.47, −0.4, 0.17)", "conduction_bottom_at": "near k = (0.02, 0.92, 0.04)", "least_direct_gap_eV": 4.63, "least_direct_gap_at": "near k = (0.53, 0.27, 0.07)", "band_gap_with_spin_orbit_eV": 4.47, "least_direct_gap_with_spin_orbit_eV": 4.53}, "structure": {"cell": {"a": 9.762, "c": 9.323}, "sites": [["Y", "18f", 0.0419, 0.2546, 0.6439], ["W", "3a", 0, 0, 0], ["O", "18f", 0.0318, 0.2234, 0.4002], ["O", "18f", 0.0377, 0.1825, 0.8878]], "relaxed_in": "r²SCAN", "starting_structure": "a measured one from the Crystallography Open Database"}, "ground_state": {"method": "r²SCAN", "program": "dft", "energy_above_hull_meV_per_atom": 0, "band_gap_eV": 3.49, "band_gap_with_spin_orbit_eV": 3.39, "magnetic_order": "none"}, "run_times": {"this_property": ["HSE06 single point with band energies, 2 runs (19 atoms, 3×3×3 k-mesh): 57 s (bands at 3 k-points) and 75 s (bands at 4 k-points) on 16 vCPUs.", "HSE06+SOC single point with band energies (19 atoms, 3×3×3 k-mesh, bands at 3 k-points): 3.0 min on 32 vCPUs (AMD EPYC).", "Together these used 2.2 vCPU-hours."]}}